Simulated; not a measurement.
{"material": "amorphous HfO₂ on GaAs", "family": "amorphous insulators on silicon, germanium and other cubic channels", "design": {"channel": "GaAs", "host": "Hf", "guest": null, "share": 0.3, "nitrogen": 0}, "what": "one periodic stack of amorphous HfO₂ and GaAs(001), with two interfaces", "formula": "Ga48Hf42As40O96", "method": "A stack is periodic, with two abrupt interfaces on GaAs(001), and has no native oxide, interlayer, hydrogen or fixed charge. Both of the channel's faces end in Ga. The insulator has just enough extra anions to take the electrons of the faces' cut bonds. The insulator was melted and quenched between the faces by the learned potential PET-MAD, with every mass set to 25 u, under restraints that keep the channel whole, its back bonds free of anions, the anions apart and the film unpolarised. Then r²SCAN relaxed it for up to about eight steps at one k-point, with the channel's inner planes held, and lined up the two sides by the potentials at their atoms. The insulator's edges are medians over 6 cells of the glass alone, which PET-MAD quenched and r²SCAN relaxed. They are from PBE0 with 1/ε∞ of exact exchange, in one snapshot of PET-MAD's zero-point and 300 K vibrations. The channel's edges are HSE06's at r²SCAN's lattice, with the valence edge raised as spin–orbit coupling raises r²SCAN's. The code is our DFT code, but for the channel's lattice and spin–orbit shift and the glass's ε∞, which are VASP's.", "check_against_measurements": {"summary": "This method failed its check, against internal photoemission from one group on 12 channels and photoemission from seven groups on silicon. Between channels, a change in the insulator's conduction edge over the channel's valence edge was 0.68 eV off (root mean square), where 0.5 was allowed and predicting no change gives 0.70. A change of insulator was 0.69 eV off for electrons, against 0.64, and 0.87 for holes, against 0.92. Without silica, both were about twice as far off as predicting no change. Against internal photoemission, the conduction edges of insulators other than silica lay 0.5 eV too low on silicon, on average, and 0.5 eV too high on germanium. Barriers for holes were 0.7 eV too high on average, and Al₂O₃'s and HfO₂'s on silicon 0.9 to 2.3 eV too high. Nine of the alloy channels weren't compared, SiGe among them. The channel's gap, which the barrier for electrons subtracts, is unchecked, as are the density, the permittivity and the bonds.", "properties": {}}, "caveats": ["The potential feels no long-range field, and it sets where the ions near the interface end up, and so the interface's dipole. Melting eight pairs again in r²SCAN moved their mean barriers by up to 0.7 eV, and the standard errors leave that out.", "A stack has a gap if r²SCAN gives it over 0.3 eV at its one k-point. The others are averaged in, and the mean is unsound if they are the majority.", "By our own rule, a cell is partly crystallised if its cations' strongest Bragg peak is over half a perfect crystal's. Glassy ones have 0.15 to 0.4 of it, and some lie between.", "The hybrid's gaps of these glasses can miss those of real films by about 2 eV either way. Silica's is 9.9 eV against a measured 8.9 (Afanas'ev and Stesmans, 2000)."], "this_stack": {"electron_barrier_ev": 2.154, "hole_barrier_ev": 2.845, "r2scan_gap_at_one_k_point_ev": 1.649}, "mean_of_all_stacks": {"electron_barrier_ev": 2.2, "hole_barrier_ev": 2.8, "percent_with_a_gap": 100.0}, "partly_crystallised": false, "strongest_bragg_peak_of_the_cations": 0.329, "mean_atom_of_the_channel_faces": {"bonds_to_insulator_anions": 1.938, "bonds_to_insulator_cations": 0.062, "bonds_along_the_face": 0.0, "share_with_under_four_bonds": 0.062}, "largest_force_left_ev_angstrom": 0.134, "quench_ps": 13.8, "structure_from_learned_potential": {"lattice_angstrom": [[11.336, 0.0, 0.0], [0.0, 11.336, 0.0], [0.0, 0.0, 30.845]], "sites_fractional": [["Ga", 0.0372, 0.9975, 0.4702], ["Ga", 0.2495, 0.2098, 0.4569], ["Ga", 0.0216, 0.4953, 0.4656], ["Ga", 0.2956, 0.8103, 0.4666], ["Ga", 0.5032, 0.017, 0.4544], ["Ga", 0.7219, 0.231, 0.4521], ["Ga", 0.5117, 0.5113, 0.4506], ["Ga", 0.7298, 0.7211, 0.4566], ["As", 0.1338, 0.3655, 0.4183], ["As", 0.38, 0.1237, 0.4042], ["As", 0.1352, 0.8759, 0.4158], ["As", 0.3756, 0.6454, 0.4169], ["As", 0.6274, 0.3765, 0.4072], ["As", 0.8838, 0.1137, 0.4202], ["As", 0.628, 0.8735, 0.4147], ["As", 0.8864, 0.617, 0.4179], ["Ga", 0.9971, 0.2457, 0.3706], ["Ga", 0.2476, 0.9971, 0.3654], ["Ga", 0.0057, 0.7513, 0.3697], ["Ga", 0.253, 0.5061, 0.3708], ["Ga", 0.5023, 0.2544, 0.3636], ["Ga", 0.7571, 0.0001, 0.3698], ["Ga", 0.5012, 0.7538, 0.3674], ["Ga", 0.7581, 0.5015, 0.3667], ["As", 0.125, 0.125, 0.3216], ["As", 0.375, 0.375, 0.3216], ["As", 0.125, 0.625, 0.3216], ["As", 0.375, 0.875, 0.3216], ["As", 0.625, 0.125, 0.3216], ["As", 0.875, 0.375, 0.3216], ["As", 0.625, 0.625, 0.3216], ["As", 0.875, 0.875, 0.3216], ["Ga", 0.0, 0.0, 0.2756], ["Ga", 0.25, 0.25, 0.2756], ["Ga", 0.0, 0.5, 0.2756], ["Ga", 0.25, 0.75, 0.2756], ["Ga", 0.5, 0.0, 0.2756], ["Ga", 0.75, 0.25, 0.2756], ["Ga", 0.5, 0.5, 0.2756], ["Ga", 0.75, 0.75, 0.2756], ["As", 0.125, 0.375, 0.2297], ["As", 0.375, 0.125, 0.2297], ["As", 0.125, 0.875, 0.2297], ["As", 0.375, 0.625, 0.2297], ["As", 0.625, 0.375, 0.2297], ["As", 0.875, 0.125, 0.2297], ["As", 0.625, 0.875, 0.2297], ["As", 0.875, 0.625, 0.2297], ["Ga", 0.0, 0.25, 0.1838], ["Ga", 0.25, 0.0, 0.1838], ["Ga", 0.0, 0.75, 0.1838], ["Ga", 0.25, 0.5, 0.1838], ["Ga", 0.5, 0.25, 0.1838], ["Ga", 0.75, 0.0, 0.1838], ["Ga", 0.5, 0.75, 0.1838], ["Ga", 0.75, 0.5, 0.1838], ["As", 0.125, 0.125, 0.1378], ["As", 0.375, 0.375, 0.1378], ["As", 0.125, 0.625, 0.1378], ["As", 0.375, 0.875, 0.1378], ["As", 0.625, 0.125, 0.1378], ["As", 0.875, 0.375, 0.1378], ["As", 0.625, 0.625, 0.1378], ["As", 0.875, 0.875, 0.1378], ["Ga", 0.9984, 0.0058, 0.0931], ["Ga", 0.2477, 0.2469, 0.0891], ["Ga", 0.9976, 0.5049, 0.0878], ["Ga", 0.248, 0.7497, 0.0943], ["Ga", 0.5033, 0.0002, 0.0903], ["Ga", 0.7536, 0.2448, 0.0941], ["Ga", 0.5073, 0.4935, 0.0932], ["Ga", 0.7508, 0.7467, 0.0895], ["As", 0.1165, 0.3702, 0.0395], ["As", 0.3776, 0.12, 0.0427], ["As", 0.119, 0.8746, 0.0512], ["As", 0.3785, 0.6234, 0.053], ["As", 0.632, 0.3624, 0.0479], ["As", 0.8798, 0.1346, 0.0459], ["As", 0.6261, 0.8725, 0.041], ["As", 0.8733, 0.633, 0.038], ["Ga", 0.9619, 0.2813, 0.9894], ["Ga", 0.2567, 0.974, 0.0047], ["Ga", 0.9978, 0.7832, 0.995], ["Ga", 0.2757, 0.4805, 0.0073], ["Ga", 0.493, 0.2582, 0.9988], ["Ga", 0.7812, 0.984, 0.003], ["Ga", 0.4727, 0.7606, 0.0017], ["Ga", 0.7499, 0.4832, 0.9992], ["O", 0.1827, 0.0343, 0.9581], ["O", 0.5732, 0.1288, 0.8589], ["O", 0.5202, 0.7678, 0.6522], ["O", 0.2706, 0.6436, 0.8726], ["O", 0.1519, 0.0394, 0.7559], ["O", 0.2942, 0.4424, 0.5631], ["O", 0.6681, 0.1285, 0.7539], ["Hf", 0.1372, 0.4919, 0.5789], ["O", 0.3368, 0.1878, 0.5823], ["O", 0.3122, 0.4023, 0.7167], ["O", 0.428, 0.4133, 0.483], ["Hf", 0.2751, 0.7848, 0.8293], ["Hf", 0.1263, 0.8113, 0.5639], ["O", 0.9129, 0.9689, 0.6075], ["O", 0.8033, 0.3764, 0.663], ["O", 0.7732, 0.2442, 0.5923], ["Hf", 0.2388, 0.15, 0.8027], ["O", 0.9739, 0.4887, 0.6129], ["O", 0.1198, 0.8233, 0.808], ["Hf", 0.0795, 0.0225, 0.6318], ["O", 0.9145, 0.7705, 0.7455], ["Hf", 0.6135, 0.0188, 0.7071], ["Hf", 0.4188, 0.3476, 0.5405], ["O", 0.1581, 0.3597, 0.628], ["O", 0.7505, 0.0654, 0.9526], ["O", 0.1152, 0.6833, 0.7312], ["Hf", 0.4928, 0.6176, 0.6806], ["O", 0.3161, 0.6185, 0.6887], ["Hf", 0.6777, 0.169, 0.9088], ["Hf", 0.2563, 0.2752, 0.6723], ["O", 0.4997, 0.4633, 0.8026], ["O", 0.4071, 0.2274, 0.8154], ["O", 0.4658, 0.0152, 0.6681], ["O", 0.6228, 0.6051, 0.4797], ["O", 0.9646, 0.7351, 0.5743], ["O", 0.1623, 0.8589, 0.6283], ["Hf", 0.1764, 0.7181, 0.6666], ["Hf", 0.9432, 0.3848, 0.8067], ["Hf", 0.4781, 0.1365, 0.6169], ["Hf", 0.9994, 0.1451, 0.7445], ["Hf", 0.6333, 0.6988, 0.8782], ["O", 0.0056, 0.8926, 0.5162], ["O", 0.7229, 0.3249, 0.8955], ["O", 0.2748, 0.4083, 0.7965], ["O", 0.7016, 0.8696, 0.7324], ["Hf", 0.0722, 0.8649, 0.7502], ["O", 0.7966, 0.6635, 0.6784], ["Hf", 0.8285, 0.4582, 0.8985], ["Hf", 0.8749, 0.6379, 0.6173], ["O", 0.2859, 0.5513, 0.9537], ["Hf", 0.4963, 0.9587, 0.8579], ["O", 0.4065, 0.3921, 0.9873], ["O", 0.2377, 0.7732, 0.5195], ["O", 0.7793, 0.4583, 0.8282], ["O", 0.6005, 0.1271, 0.4814], ["O", 0.644, 0.0426, 0.5954], ["Hf", 0.7419, 0.2867, 0.7175], ["Hf", 0.2642, 0.7208, 0.9363], ["Hf", 0.9878, 0.346, 0.6566], ["O", 0.9065, 0.9074, 0.9707], ["O", 0.655, 0.1796, 0.6707], ["O", 0.0516, 0.9914, 0.8806], ["O", 0.9137, 0.0056, 0.7764], ["O", 0.8137, 0.0874, 0.8692], ["O", 0.429, 0.9798, 0.5802], ["Hf", 0.8112, 0.1138, 0.6341], ["O", 0.4233, 0.2563, 0.6595], ["Hf", 0.58, 0.8033, 0.7731], ["O", 0.6365, 0.4973, 0.9568], ["O", 0.7775, 0.6278, 0.8996], ["O", 0.5963, 0.3686, 0.7418], ["Hf", 0.3029, 0.0564, 0.5391], ["O", 0.3501, 0.2053, 0.5039], ["Hf", 0.3611, 0.5155, 0.8399], ["O", 0.1766, 0.65, 0.6023], ["O", 0.7361, 0.7807, 0.5958], ["Hf", 0.64, 0.6331, 0.5452], ["Hf", 0.7709, 0.066, 0.8046], ["Hf", 0.6652, 0.5146, 0.7822], ["O", 0.3829, 0.9459, 0.4874], ["O", 0.039, 0.5092, 0.778], ["O", 0.5565, 0.4762, 0.559], ["O", 0.7947, 0.0213, 0.5257], ["O", 0.9753, 0.1855, 0.9428], ["O", 0.5231, 0.7523, 0.5581], ["Hf", 0.8511, 0.8752, 0.5514], ["Hf", 0.8442, 0.8378, 0.6903], ["O", 0.5104, 0.5762, 0.8766], ["Hf", 0.4704, 0.5062, 0.9384], ["O", 0.8521, 0.243, 0.7762], ["O", 0.3339, 0.1732, 0.7416], ["O", 0.6467, 0.9398, 0.8136], ["O", 0.8158, 0.4742, 0.7454], ["Hf", 0.2184, 0.0198, 0.8972], ["O", 0.3051, 0.9906, 0.8248], ["O", 0.7638, 0.2852, 0.5051], ["O", 0.2995, 0.6339, 0.7896], ["O", 0.8698, 0.4072, 0.9656], ["O", 0.1569, 0.9991, 0.5703], ["O", 0.4733, 0.6847, 0.9485], ["O", 0.0905, 0.2584, 0.7042], ["O", 0.3354, 0.8397, 0.9831], ["O", 0.1022, 0.7348, 0.9543], ["O", 0.0593, 0.506, 0.5209], ["Hf", 0.6947, 0.1571, 0.5398], ["O", 0.0566, 0.4869, 0.6949], ["O", 0.7655, 0.7508, 0.5136], ["O", 0.9726, 0.4082, 0.8684], ["O", 0.6671, 0.6801, 0.8137], ["O", 0.2264, 0.0914, 0.6644], ["O", 0.4026, 0.0516, 0.9037], ["O", 0.9931, 0.7129, 0.6644], ["O", 0.0748, 0.2369, 0.7955], ["Hf", 0.5654, 0.8675, 0.6021], ["O", 0.9898, 0.1791, 0.6264], ["Hf", 0.9276, 0.0364, 0.9202], ["Hf", 0.9425, 0.5983, 0.7225], ["Hf", 0.4254, 0.3325, 0.7621], ["O", 0.7381, 0.9644, 0.6643], ["O", 0.2837, 0.8533, 0.8912], ["O", 0.9944, 0.9559, 0.6921], ["Hf", 0.6629, 0.3966, 0.6077], ["Hf", 0.205, 0.5272, 0.7483], ["O", 0.528, 0.2287, 0.9399], ["O", 0.8742, 0.1739, 0.6961], ["O", 0.2388, 0.1854, 0.8695], ["O", 0.457, 0.8049, 0.8232], ["O", 0.1607, 0.0944, 0.4875], ["O", 0.5662, 0.4838, 0.6511], ["O", 0.754, 0.5384, 0.5858], ["O", 0.5682, 0.6411, 0.7391], ["O", 0.5924, 0.8624, 0.8962], ["Hf", 0.3242, 0.0062, 0.7121], ["O", 0.2277, 0.8599, 0.7105], ["Hf", 0.4137, 0.2213, 0.8815], ["O", 0.3858, 0.3959, 0.8907], ["O", 0.5575, 0.2595, 0.5754], ["O", 0.4751, 0.9333, 0.7434]]}, "structure_after_r2scan": {"lattice_angstrom": [[11.336, 0.0, 0.0], [0.0, 11.336, 0.0], [0.0, 0.0, 30.845]], "sites_fractional": [["Ga", 0.0286, 0.0019, 0.4699], ["Ga", 0.2429, 0.2124, 0.4568], ["Ga", 0.0134, 0.4979, 0.4655], ["Ga", 0.2906, 0.8163, 0.468], ["Ga", 0.4962, 0.0206, 0.4549], ["Ga", 0.7175, 0.2338, 0.4527], ["Ga", 0.5053, 0.5126, 0.4509], ["Ga", 0.7224, 0.723, 0.4557], ["As", 0.1291, 0.3686, 0.4187], ["As", 0.3744, 0.1264, 0.4043], ["As", 0.1312, 0.8782, 0.4162], ["As", 0.3711, 0.6491, 0.4174], ["As", 0.6234, 0.3784, 0.4077], ["As", 0.8786, 0.1167, 0.4205], ["As", 0.6225, 0.8769, 0.4147], ["As", 0.8813, 0.6196, 0.4176], ["Ga", 0.996, 0.2463, 0.3707], ["Ga", 0.2461, 0.996, 0.3656], ["Ga", 0.0049, 0.7515, 0.3698], ["Ga", 0.2523, 0.5067, 0.3713], ["Ga", 0.5012, 0.2538, 0.3639], ["Ga", 0.755, 0.0001, 0.3698], ["Ga", 0.4994, 0.7534, 0.3675], ["Ga", 0.7562, 0.501, 0.3668], ["As", 0.125, 0.125, 0.3216], ["As", 0.375, 0.375, 0.3216], ["As", 0.125, 0.625, 0.3216], ["As", 0.375, 0.875, 0.3216], ["As", 0.625, 0.125, 0.3216], ["As", 0.875, 0.375, 0.3216], ["As", 0.625, 0.625, 0.3216], ["As", 0.875, 0.875, 0.3216], ["Ga", 0.0, 0.0, 0.2756], ["Ga", 0.25, 0.25, 0.2756], ["Ga", 0.0, 0.5, 0.2756], ["Ga", 0.25, 0.75, 0.2756], ["Ga", 0.5, 0.0, 0.2756], ["Ga", 0.75, 0.25, 0.2756], ["Ga", 0.5, 0.5, 0.2756], ["Ga", 0.75, 0.75, 0.2756], ["As", 0.125, 0.375, 0.2297], ["As", 0.375, 0.125, 0.2297], ["As", 0.125, 0.875, 0.2297], ["As", 0.375, 0.625, 0.2297], ["As", 0.625, 0.375, 0.2297], ["As", 0.875, 0.125, 0.2297], ["As", 0.625, 0.875, 0.2297], ["As", 0.875, 0.625, 0.2297], ["Ga", 0.0, 0.25, 0.1838], ["Ga", 0.25, 0.0, 0.1838], ["Ga", 0.0, 0.75, 0.1838], ["Ga", 0.25, 0.5, 0.1838], ["Ga", 0.5, 0.25, 0.1838], ["Ga", 0.75, 0.0, 0.1838], ["Ga", 0.5, 0.75, 0.1838], ["Ga", 0.75, 0.5, 0.1838], ["As", 0.125, 0.125, 0.1378], ["As", 0.375, 0.375, 0.1378], ["As", 0.125, 0.625, 0.1378], ["As", 0.375, 0.875, 0.1378], ["As", 0.625, 0.125, 0.1378], ["As", 0.875, 0.375, 0.1378], ["As", 0.625, 0.625, 0.1378], ["As", 0.875, 0.875, 0.1378], ["Ga", 0.9989, 0.0058, 0.0928], ["Ga", 0.2449, 0.2488, 0.0885], ["Ga", 0.9958, 0.5046, 0.0875], ["Ga", 0.2467, 0.7509, 0.0943], ["Ga", 0.5006, 0.0016, 0.0909], ["Ga", 0.7528, 0.2458, 0.0937], ["Ga", 0.5061, 0.4949, 0.0934], ["Ga", 0.7472, 0.7484, 0.0899], ["As", 0.1128, 0.3719, 0.0379], ["As", 0.3721, 0.1169, 0.0425], ["As", 0.1151, 0.8706, 0.0502], ["As", 0.3812, 0.6286, 0.053], ["As", 0.6245, 0.36, 0.0477], ["As", 0.8802, 0.1358, 0.0459], ["As", 0.6192, 0.8733, 0.0422], ["As", 0.8636, 0.6295, 0.0384], ["Ga", 0.9553, 0.2796, 0.9872], ["Ga", 0.255, 0.9674, 0.0035], ["Ga", 0.9789, 0.7826, 0.9969], ["Ga", 0.2744, 0.4885, 0.0092], ["Ga", 0.4823, 0.259, 0.9986], ["Ga", 0.7707, 0.9884, 0.0054], ["Ga", 0.473, 0.7591, 0.9984], ["Ga", 0.7418, 0.4767, 0.9985], ["O", 0.1752, 0.031, 0.9591], ["O", 0.5509, 0.1337, 0.8575], ["O", 0.5088, 0.7781, 0.6522], ["O", 0.2353, 0.6459, 0.8737], ["O", 0.123, 0.0465, 0.7573], ["O", 0.2769, 0.4485, 0.5626], ["O", 0.6364, 0.1312, 0.7538], ["Hf", 0.1207, 0.4967, 0.5797], ["O", 0.3201, 0.1942, 0.5823], ["O", 0.2827, 0.4119, 0.719], ["O", 0.4144, 0.4182, 0.4824], ["Hf", 0.247, 0.7871, 0.8299], ["Hf", 0.1126, 0.8173, 0.5646], ["O", 0.8917, 0.973, 0.6085], ["O", 0.7837, 0.3789, 0.666], ["O", 0.7556, 0.2528, 0.5937], ["Hf", 0.2085, 0.1617, 0.8039], ["O", 0.9544, 0.4962, 0.6128], ["O", 0.0936, 0.8283, 0.8084], ["Hf", 0.058, 0.0276, 0.6324], ["O", 0.8911, 0.7743, 0.746], ["Hf", 0.5861, 0.0192, 0.7076], ["Hf", 0.4037, 0.3559, 0.5403], ["O", 0.1373, 0.3643, 0.6288], ["O", 0.7328, 0.0684, 0.9555], ["O", 0.0934, 0.6857, 0.7317], ["Hf", 0.4776, 0.6266, 0.6795], ["O", 0.3035, 0.6311, 0.6846], ["Hf", 0.6558, 0.161, 0.9093], ["Hf", 0.2305, 0.2811, 0.6752], ["O", 0.4683, 0.4709, 0.8033], ["O", 0.3823, 0.2323, 0.8156], ["O", 0.4368, 0.0267, 0.6698], ["O", 0.6157, 0.6088, 0.4794], ["O", 0.9498, 0.7435, 0.5739], ["O", 0.1406, 0.8642, 0.6296], ["Hf", 0.1567, 0.7229, 0.6675], ["Hf", 0.9084, 0.3917, 0.8079], ["Hf", 0.4594, 0.1463, 0.6185], ["Hf", 0.9693, 0.1487, 0.7453], ["Hf", 0.6062, 0.7066, 0.8855], ["O", 0.993, 0.8988, 0.5158], ["O", 0.7188, 0.3077, 0.895], ["O", 0.2441, 0.4083, 0.7997], ["O", 0.6774, 0.8732, 0.7332], ["Hf", 0.0478, 0.8694, 0.7506], ["O", 0.7745, 0.6693, 0.6781], ["Hf", 0.7983, 0.4598, 0.8999], ["Hf", 0.8585, 0.648, 0.6168], ["O", 0.2979, 0.5732, 0.9571], ["Hf", 0.4697, 0.9651, 0.8558], ["O", 0.4, 0.3967, 0.9883], ["O", 0.2268, 0.7852, 0.5205], ["O", 0.7432, 0.4598, 0.8314], ["O", 0.5933, 0.1328, 0.4807], ["O", 0.6266, 0.0519, 0.5947], ["Hf", 0.7113, 0.2868, 0.7181], ["Hf", 0.233, 0.7255, 0.935], ["Hf", 0.9651, 0.3548, 0.6562], ["O", 0.8901, 0.9068, 0.9723], ["O", 0.6258, 0.183, 0.6698], ["O", 0.0313, 0.9861, 0.8824], ["O", 0.8823, 0.0112, 0.7777], ["O", 0.7891, 0.0768, 0.8702], ["O", 0.413, 0.9869, 0.5817], ["Hf", 0.7866, 0.1168, 0.635], ["O", 0.3954, 0.2656, 0.6601], ["Hf", 0.5565, 0.8054, 0.7747], ["O", 0.6374, 0.4754, 0.9512], ["O", 0.7545, 0.6337, 0.9008], ["O", 0.5696, 0.3718, 0.7439], ["Hf", 0.2884, 0.0619, 0.5402], ["O", 0.3413, 0.2089, 0.5043], ["Hf", 0.3317, 0.5177, 0.8426], ["O", 0.1583, 0.6554, 0.6026], ["O", 0.7219, 0.7855, 0.5941], ["Hf", 0.6279, 0.6426, 0.5447], ["Hf", 0.7415, 0.073, 0.8055], ["Hf", 0.6352, 0.5226, 0.7847], ["O", 0.3766, 0.9511, 0.4882], ["O", 0.0086, 0.5147, 0.78], ["O", 0.5413, 0.4853, 0.5579], ["O", 0.7839, 0.0331, 0.527], ["O", 0.9655, 0.1786, 0.942], ["O", 0.5101, 0.7612, 0.5572], ["Hf", 0.8381, 0.883, 0.5505], ["Hf", 0.8188, 0.8436, 0.6911], ["O", 0.4784, 0.5854, 0.8774], ["Hf", 0.4664, 0.5039, 0.9381], ["O", 0.8196, 0.2481, 0.7768], ["O", 0.3033, 0.1826, 0.7422], ["O", 0.6191, 0.9451, 0.8129], ["O", 0.7887, 0.4857, 0.7493], ["Hf", 0.1963, 0.0259, 0.8971], ["O", 0.2751, 0.0007, 0.8255], ["O", 0.7544, 0.293, 0.5055], ["O", 0.2708, 0.6349, 0.7917], ["O", 0.8632, 0.4056, 0.9654], ["O", 0.1406, 0.0062, 0.5718], ["O", 0.5163, 0.6802, 0.9488], ["O", 0.058, 0.2646, 0.7053], ["O", 0.3311, 0.8307, 0.9793], ["O", 0.0747, 0.729, 0.9542], ["O", 0.0459, 0.5109, 0.5211], ["Hf", 0.681, 0.167, 0.54], ["O", 0.0308, 0.4921, 0.6963], ["O", 0.7533, 0.7602, 0.5123], ["O", 0.944, 0.4176, 0.8685], ["O", 0.6335, 0.6846, 0.8172], ["O", 0.2, 0.0982, 0.6662], ["O", 0.3806, 0.0569, 0.9029], ["O", 0.9718, 0.7188, 0.6647], ["O", 0.0422, 0.2433, 0.7966], ["Hf", 0.5518, 0.8756, 0.6016], ["O", 0.9641, 0.1832, 0.6295], ["Hf", 0.9054, 0.0326, 0.9204], ["Hf", 0.9154, 0.6035, 0.7233], ["Hf", 0.3989, 0.3394, 0.7632], ["O", 0.7078, 0.9636, 0.6629], ["O", 0.2614, 0.8577, 0.8912], ["O", 0.9689, 0.9603, 0.6935], ["Hf", 0.6454, 0.4059, 0.6066], ["Hf", 0.172, 0.5279, 0.7523], ["O", 0.5091, 0.2316, 0.9393], ["O", 0.8379, 0.1649, 0.6987], ["O", 0.2151, 0.1934, 0.8707], ["O", 0.4248, 0.8139, 0.8213], ["O", 0.1521, 0.0981, 0.4872], ["O", 0.5502, 0.491, 0.6505], ["O", 0.7388, 0.5458, 0.5853], ["O", 0.5463, 0.6465, 0.7394], ["O", 0.5677, 0.8755, 0.8954], ["Hf", 0.2984, 0.013, 0.7141], ["O", 0.2026, 0.8661, 0.7117], ["Hf", 0.393, 0.2252, 0.8812], ["O", 0.3675, 0.3988, 0.8927], ["O", 0.5399, 0.2685, 0.5758], ["O", 0.4491, 0.9355, 0.7435]]}, "definitions": "The barrier for holes is the channel's valence edge less the insulator's, and that for electrons is the insulator's conduction edge less the channel's. By our own rule, the glass's valence edge passes over one filled level for every 20 anions, which in oxides usually puts it 0.2 to 0.7 eV under the highest, and with nitrogen can put it further. Its conduction edge passes over up to as many empty levels that are spread over fewer than ten atoms.", "run_times": ["r²SCAN and HSE06 on the channel's crystal in our DFT code (8 atoms): 46 s on 16 vCPUs (Intel Xeon).", "melt, quench and vibrations of the glass with PET-MAD, 6 runs (99 atoms): 858 to 1,550 s each on 4 vCPUs (AMD EPYC, Intel Xeon).", "r²SCAN relaxation of the glass in our DFT code, 6 runs (99 atoms): 121 to 575 s each on 16 vCPUs (AMD EPYC, Intel Xeon).", "levels of the glass in our DFT code, once with HSE06 and twice with dielectric-dependent PBE0, 6 runs (99 atoms): 457 to 883 s each on 16 vCPUs (AMD EPYC, Intel Xeon).", "melt and quench of the insulator on the channel with PET-MAD, 10 runs (226 atoms): 659 to 2,168 s each on 16 vCPUs (AMD EPYC, Intel Xeon).", "r²SCAN relaxation of the stack in our DFT code, 10 runs (226 atoms): 254 to 766 s each on 16 vCPUs (AMD EPYC, Intel Xeon)."]}